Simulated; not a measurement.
{"formula": "CaCuSi", "space_group": "P6_3/mmc", "property": "optical response and colour of a metal", "method": {"name": "r²SCAN", "program": "dft", "known_error": "In our tests on 21 metals, its reflectance near 633 nm missed the measured one by 4 percentage points in the median, but by 19 to 28 in copper, TiN and AuAl₂, and in an earlier test by 38 in VN."}, "notes": ["The spectrum is that of independent particles, without local fields or spin–orbit coupling. The free electrons' damping isn't calculated, but taken as 0.1 eV. The transitions between bands are smeared by 0.1 eV, and their lifetimes, which would smooth peaks and dips, are left out.", "r²SCAN puts the filled d bands of Cu too high, so any transitions from them begin too low, in a true metal by some tenths of an eV. These are the figures of the magnetic order that is given, and can change much with that order. The plasma energy and colour can be far off if the moments are false.", "The lowest plasmon is taken as the first energy at which ε₁ rises through zero with an ε₂ under 2, or under 5 if that zero is sharp. The strongest peak of energy loss can lie far higher."], "caution": "The crystal's structure or ground state is in some doubt; see the notes after the results.", "structure": {"cell": {"a": 4.018, "c": 8.618}, "sites": [["Ca", "2a", 0, 0, 0], ["Cu", "2c", "1/3", "2/3", 0.25], ["Si", "2d", "1/3", "2/3", 0.75]], "relaxed_in": "r²SCAN", "starting_structure": "a calculated one from the Alexandria database"}, "values": {"unscreened_plasma_energy_of_free_electrons_eV": 5.17, "least_unscreened_plasma_energy_over_polarisations_eV": 2.12, "polarisation_of_plasmon_and_onset": "across c", "lowest_plasmon_eV": 3.38, "interband_onset_eV": null, "width_of_clear_window_above_plasmon_eV": 0.0, "reflectance_percent": {"450 nm": 64, "550 nm": 66, "633 nm": 61, "650 nm": 59}, "permittivity_at_633_nm": {"ε1": -10, "ε2": 14}, "dip_in_reflectance": {"wavelength_nm": 700, "reflectance_percent": 55}, "interband_ε2": {"0.5 eV": 6.0, "0.75 eV": 5.5, "1 eV": 21, "1.25 eV": 24, "1.5 eV": 20, "2 eV": 12, "3 eV": 3.6, "5 eV": 5.9}, "plasmonic_quality_−ε1/ε2_at_633_nm": 0.74, "colour_CIELAB": {"L*": 85, "a*": -5, "b*": 1, "C*": 5}, "sunlight_absorbed_by_an_opaque_piece_percent": 39, "daylight_through_a_10_nm_film_percent": 33, "width_of_hyperbolic_range_eV": 0.24, "absorption_of_a_small_sphere_in_water_um2_per_um3": {"400 to 700 nm": 36, "700 to 1350 nm": 5.2}, "mean_interband_ε2_from_800_to_2500_nm": 16}, "ground_state": {"method": "r²SCAN", "program": "dft", "energy_above_hull_meV_per_atom": 12, "magnetic_order": "ferromagnetic", "kind_of_order_is_decided_in_this_method": false}, "notes_on_the_results": {"notes": ["A reflectance is a flat surface's at normal incidence, and the colour is that of its mirror reflection in daylight. They and ε are means over polarisations. The film is free-standing, and the sunlight is AM1.5G. The sphere is far smaller than the wavelength, and a value for a range is a mean over photon energy. The dip is the lowest clear local minimum from 390 to 750 nm, and its place is only rough.", "The crystal is so anisotropic that the film is calculated from the whole tensor of ε, and not from its mean. The film's value is the daylight that passes through flat grains which are much wider than the wavelength, averaged over all their orientations, for unpolarised light that falls face on. A single crystal 10 nm thick would pass 28 to 37%, depending on its orientation. A film whose grains are far smaller than its thickness would pass 34%, by Bruggeman's effective medium. We haven't tested either model of the grains against a measured film, and grains of a size between them can give a value outside both.", "The free electrons' plasma energy is 5.17 eV (6.1 across c and 2.1 along c). The plasmon is given for light polarised across c, where the crystal conducts best. With the transitions between bands, the lowest plasmon lies at 3.38 eV, where that polarisation's ε₁ rises through zero and ε₂, with the free electrons' part, is 1.3. By axis, the lowest plasmons are: 3.38 eV across c and none under 8 eV (a zero at 0.53 eV is too damped) along c.", "Up to 8 eV, the mean ε₂ of the transitions between bands has local peaks of 25 at 1.3 eV and 7.9 at 4.0 eV. For light polarised across c, the ε₂ of the transitions between bands is already over 1 at 0.3 eV, the lowest energy that is looked at, so no onset is given. It is over 1 at the plasmon, so no clear window, in which it would stay under 1, opens there.", "At 633 nm, by axis, ε is −19 + 17i across c and 6.9 + 7.3i along c. Depending on the polarisation, it reflects 76% across c and 31% along c, a contrast of 45 points.", "Between 0.5 and 5 eV, a small sphere of it in water absorbs with its most prominent peak at 2.94 eV, where its cross-section for each volume is 118 μm² per μm³ and ε is −3.6 + 1.9i for the polarisation that absorbs most. The sphere's plasmon needs ε₁ near −3.5 and a small ε₂.", "From 0.59 eV to 0.83 eV the crystal is hyperbolic: ε₁ is negative for one polarisation and positive for another, and in both larger in size than ε₂. The loss matters least at 0.67 eV, where ε is −58 + 17i across c and 7.0 + 2.0i along c. Its lower end is set by the positive ε₁, and just beyond it ε is 2.8 + 2.8i along c. Its upper end is set by the negative ε₁, and just beyond it ε is −20 + 22i across c. The next widest such range is from 2.00 to 2.23 eV.", "The remaining notes are on the crystal's structure and ground state.", "Another structure of this formula, one built by analogy with a form of CaCuSn, in space group Imm2, lies 10 meV per atom below the crystal.", "DFT often gives a metal weak moments that the real one lacks, so this one's may not be real."]}, "run_times": {"this_property": ["r²SCAN single point with independent-particle optics (6 atoms, 864 k-points, 80 bands, k·p interpolation between the k-points, spin-polarised): 3.1 min on 4 vCPUs (Intel Xeon)."]}}